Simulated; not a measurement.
{"formula": "Ca2InSn2", "space_group": "P4/mbm", "property": "orbital make-up of the electronic states", "method": {"name": "r²SCAN, with Löwdin's projections of the states", "program": "our DFT code", "known_error": "In our tests on 61 crystals, our DFT code and VASP agreed within 0.05 eV on a centre and 1 point on a share nine times in ten, but another choice of orbitals often changes a share by 10 to 60% of itself, and typically moves a centre by 0.1 eV, or by 0.3 for an early metal's d and 0.7 for a metal's p."}, "notes": ["Our DFT code projects the states on free atoms' orbitals, made orthogonal by Löwdin's method, and our own script averages over energy, so counts and shares are approximate.", "A shell's centre is the mean energy of the middle 80% of its filled states, over all its element's atoms, and its marks are the means around their 10% and 90% points. Its count includes its share of the bonds, so a formally empty shell has one too.", "Energies are from the Fermi level, and states are counted down to −17 eV. A shell may have gaps between its marks, so its centre is a mean and needn't be a level. Weight in a distant band can pull a mark far out, and the centre too.", "Densities of states are of both spins, and are converged to about 5%, except beside narrow peaks and in dips. Those at the Fermi level are averaged over about 0.1 eV, so beside a steep edge they take in its tail.", "The rest of the states lies in shells that aren't named, such as most elements' outer s, or in no orbital, as between the atoms. Most metals' empty p shells aren't projected on, so their neighbours' counts and shares take in part of that weight.", "The empty d shell of Ca is projected on for the shares, and not for the counts.", "The d shell of Ca is wide enough to take in part of the neighbours' states, so its weight at the Fermi level can be too high.", "These states are calculated without spin–orbit coupling, which would split In 5p and Sn 5p."], "values": {"filled_shells": {"In 5s": {"electrons_per_atom": 1.3, "centre_eV": -5.53, "lower_mark_eV": -8.5, "upper_mark_eV": -1.7}, "In 5p": {"electrons_per_atom": 2.4, "centre_eV": -2.64, "lower_mark_eV": -7.6, "upper_mark_eV": -0.4}, "Sn 5s": {"electrons_per_atom": 1.5, "centre_eV": -7.38, "lower_mark_eV": -9.2, "upper_mark_eV": -3.1}, "Sn 5p": {"electrons_per_atom": 3.4, "centre_eV": -2.32, "lower_mark_eV": -5.7, "upper_mark_eV": -0.6}}, "states_at_the_fermi_level_per_eV_per_atom": 0.44, "mean_states_per_eV_per_atom_in_ranges_from_the_fermi_level": {"−1.5 to 0 eV": 0.5, "−0.3 to 0 eV": 0.46, "0 to 0.3 eV": 0.36, "0 to 1.5 eV": 0.39}, "shares_at_the_fermi_level_percent": {"Sn 5p": 35, "Ca 3d": 33, "In 5p": 15, "In 5s": 7, "Sn 5s": 4, "the rest": 5}, "states_at_the_fermi_level_per_eV_per_atom_of_its_element": {"Ca 3d": 0.36, "In 5s": 0.16, "In 5p": 0.34, "Sn 5s": 0.048, "Sn 5p": 0.38}}, "structure": {"cell": {"a": 7.744, "c": 4.783}, "sites": [["Ca", "4g", 0.171, 0.671, 0], ["In", "2b", 0, 0, 0.5], ["Sn", "4h", 0.3682, 0.8682, 0.5]], "relaxed_in": "r²SCAN", "starting_structure": "a calculated one from the Alexandria database"}, "ground_state": {"method": "r²SCAN", "program": "our DFT code", "energy_above_hull_meV_per_atom": 54, "magnetic_order": "none"}, "notes_on_the_results": {"notes": ["Within 1.5 eV of the Fermi level the density of states, per eV and atom and averaged over about 0.1 eV, is highest (0.75) at the lower end of that range. Within 1.5 eV of the Fermi level it is lowest (0.27) at +0.30 eV.", "The remaining notes are on the crystal's structure and ground state.", "Another structure of this formula, one from Alexandria in space group P4/mnc, lies 12 meV per atom below the crystal."]}, "run_times": {"this_property": ["Our DFT code, r²SCAN single point with density of states, 2 runs (10 atoms, 200 k-points, 1,134-point k-mesh for the density of states): 19 to 21 s each on 16 vCPUs (AMD EPYC).", "Of these, the runs added for the analysis of the shells (methods run: r²SCAN) used 5.6 vCPU-minutes.", "Of these, the runs added for the analysis of the Fermi level (methods run: r²SCAN) used 5.1 vCPU-minutes.", "A calculation may also rest on runs that weren't added for it."]}}